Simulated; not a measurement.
{"formula": "Ba2In2O5", "space_group": "Ima2", "property": "Seebeck coefficient against doping and temperature", "of": {"carriers": "electrons"}, "method": {"name": "Boltzmann equation at a constant relaxation time, on HSE06's bands with spin–orbit coupling, as our own script fitted them to its levels and r²SCAN's", "program": "The DFT code and BoltzTraP2 26.3.1", "known_error": "In our only tests with gaps over 1 eV in r²SCAN, on three oxides and TiCoSb, whose gaps reach 2.2 eV, it fell short of all 14 measured coefficients, typically by a third. Our checks add no k-points between the lines that a note describes, so a value can occasionally be off by several times what they show, above all where many bands cross near an edge, as in a supercell."}, "notes": ["Each mass is that of one parabolic band with as many electrons and the same conductivity or Seebeck coefficient.", "The values without an axis are for grains of all orientations side by side.", "While one sign of carrier conducts, the coefficient depends on how the relaxation time changes with energy, and not on its length. The second set of values has scattering in proportion to the density of states, which in doped crystals missed measurements by more, nearly always falling short, and sometimes had the wrong sign.", "The highest power factor is sought among the dopings of 10¹⁷ to 10²¹ per cm³ that give the coefficient the carriers' own sign, and leave the Fermi level within 0.5 eV of the gap.", "Doping only moves the Fermi level in the static crystal's bands, which is crude at 10²¹ per cm³. Phonon drag and polarons are left out, and whether the crystal can be so doped or so heated isn't calculated.", "The remaining notes are on the crystal's structure and ground state.", "The gap of an oxide of Zn, Cd, In or tetravalent Sn in r²SCAN is often half the real one."], "caution": "Some of these results are doubtful; see the notes after them.", "values": {"net_doping_per_cm3": [1e+18, 1e+19, 1e+20, 1e+21], "seebeck_coefficient_microvolt_per_K": {"300 K": [-335, -152, -41, null], "600 K": [-424, -232, -80, null], "900 K": [-477, -282, -114, null]}, "seebeck_coefficient_with_scattering_by_density_of_states_microvolt_per_K": {"300 K": [-291, -116, -22, null], "600 K": [-376, -187, -47, null], "900 K": [-427, -233, -72, null]}, "seebeck_coefficient_by_axis_microvolt_per_K": {"a": {"300 K": [-335, -152, -41, null], "600 K": [-424, -232, -80, null], "900 K": [-477, -282, -114, null]}, "b": {"300 K": [-335, -152, -41, null], "600 K": [-424, -232, -80, null], "900 K": [-477, -282, -114, null]}, "c": {"300 K": [-335, -152, -41, null], "600 K": [-424, -232, -80, null], "900 K": [-477, -282, -114, null]}}, "conductivity_over_relaxation_time_1e18_per_ohm_m_s": {"300 K": [0.096, 0.95, 8.6, null], "600 K": [0.093, 0.92, 8.5, null], "900 K": [0.09, 0.89, 8.3, null]}, "conductivity_over_relaxation_time_by_axis_1e18_per_ohm_m_s": {"a": {"300 K": [0.11, 1.0, 9.5, null], "600 K": [0.1, 1.0, 9.3, null], "900 K": [0.098, 0.98, 9.1, null]}, "b": {"300 K": [0.092, 0.91, 8.3, null], "600 K": [0.089, 0.88, 8.1, null], "900 K": [0.086, 0.85, 8.0, null]}, "c": {"300 K": [0.09, 0.89, 8.1, null], "600 K": [0.087, 0.87, 8.0, null], "900 K": [0.084, 0.84, 7.8, null]}}, "fermi_level_above_the_conduction_band_bottom_eV": {"300 K": [-0.03, 0.05, 0.26, null], "600 K": [-0.12, 0.01, 0.25, null], "900 K": [-0.24, -0.05, 0.23, null]}, "conductivity_mass_in_electron_masses": {"300 K": [0.29, 0.3, 0.33, null], "600 K": [0.3, 0.31, 0.33, null], "900 K": [0.31, 0.32, 0.34, null]}, "seebeck_mass_in_electron_masses": {"300 K": [0.29, 0.29, 0.3, null], "600 K": [0.29, 0.29, 0.3, null], "900 K": [0.29, 0.29, 0.3, null]}, "highest_power_factor_over_relaxation_time_1e10_W_per_m_K2_s": {"300 K": 2.2, "600 K": 6.1, "900 K": 11}, "doping_at_that_power_factor_per_cm3": {"300 K": 1e+19, "600 K": 4e+19, "900 K": 7e+19}, "seebeck_coefficient_at_that_power_factor_microvolt_per_K": {"300 K": -134, "600 K": -136, "900 K": -137}, "gap_of_these_bands_eV": 2.19}, "structure": {"cell": {"a": 16.709, "b": 6.135, "c": 5.983}, "sites": [["Ba", "8c", 0.1089, 0.0152, 0], ["In", "4a", 0, 0, 0.4952], ["In", "4b", 0.25, 0.5632, 0.0263], ["O", "4b", 0.25, 0.6332, 0.3686], ["O", "8c", 0.008, 0.7459, 0.2488], ["O", "8c", 0.1371, 0.0537, 0.4741]], "relaxed_in": "r²SCAN", "starting_structure": "a calculated one from the Materials Project"}, "ground_state": {"method": "r²SCAN", "program": "dft", "energy_above_hull_meV_per_atom": 1, "magnetic_order": "none"}, "notes_on_the_results": {"notes": ["The bands are r²SCAN's, corrected by a fit to HSE06's own levels at 36 k-points. Near the edges the fit misses a point that is left out of it by about 3 meV, on average.", "The bands have a gap of 2.19 eV, against a gap of 1.40 eV in r²SCAN with spin–orbit coupling.", "Within 0.3 eV of their bottom, the conduction bands have minima at Γ (one valley).", "The sums count the calculated bands' states within 1.2 eV of the band edges, with BoltzTraP2's limit on the Fermi function's argument (fd._FD_XMAX) set to 60. For the second set, our script finds the mean squared velocity at each energy in bins of 0.005 meV, on up to eight randomly shifted k-meshes.", "BoltzTraP2 interpolated the bands from 239 k-points that symmetry leaves distinct, and misses further points near the edges by about 1 meV. The crystal's lattice planes lie up to 8.4 Å apart, so each k-point near a band edge was put on a line of 16 across the zone, at right angles to those planes. As a check, the sums were repeated with lines of half as many, and with a Fourier series that is smoother from one line to the next, each time with other random shifts. That changes the given tables of Seebeck coefficients and conductivities by 1% or less, with a coefficient's size taken as at least 86 μV/K and at most 500.", "A null Seebeck coefficient at one doping is where the Fermi level would lie over 0.5 eV beyond the gap, which wasn't calculated.", "The remaining notes are on the crystal's structure and ground state.", "Learned potentials relaxed some other structures of this formula and put them higher, and DFT didn't calculate them, so one may still be lower."]}, "run_times": {"this_property": ["r²SCAN+SOC single point with band energies, 6 runs (18 atoms, 32 k-points): from 44 s (bands at 6 k-points) to 8.2 min (bands at 95 k-points) on 16 vCPUs, summing to 17 min.", "Gaussian-process model of a hybrid's correction to the bands, 3 runs: 1 to 2 s each on 4 vCPUs, summing to 4 s.", "HSE06+SOC single point with band energies, 3 runs (18 atoms, 15 k-points, light settings): from 11 min (bands at 9 k-points) to 17 min (bands at 12 k-points) on 32 vCPUs, summing to 40 min.", "BoltzTraP2, band interpolation and Boltzmann transport, 3 runs (18 atoms, 16 bands): from 15 s to 21 s (both of those: 239 irreducible k-points) on 4 vCPUs (AMD EPYC), summing to 54 s.", "BoltzTraP2, band interpolation and search for valleys (18 atoms, 16 bands, 150 irreducible k-points): 3 s on 4 vCPUs (AMD EPYC).", "Together these used 26 vCPU-hours."]}}